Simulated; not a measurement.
{"formula": "SrGdAgTe3", "space_group": "Cmcm", "property": "altermagnetism and spin splitting", "method": {"name": "r²SCAN+rVV10", "program": "dft", "known_error": "Its classing of a given order agreed with a second analysis for all 137 antiferromagnets in our tests, so it is as sure as the calculated order and structure."}, "notes": ["These values belong to the calculated collinear order, which may well not be the real one, and another order would have others.", "In the calculated order, spins are opposed in all of the Gd–Gd pairs at 4.42 Å and in none at 5.70 Å. The real crystal's pattern can be another.", "The values leave out spin–orbit coupling.", "The remaining notes are on the crystal's structure and ground state.", "Without spin–orbit coupling, a narrow gap in r²SCAN+rVV10 of a compound of Sb, Te, Hg or Tl can be too wide as well as too narrow.", "With spin–orbit coupling a gap in r²SCAN+rVV10 is usually too narrow, so it needn't be nearer the real one than the gap without.", "r²SCAN+rVV10 can choose the wrong magnetic order, or give one to a crystal that really has none."], "caution": "Some of these results are doubtful; see the notes after them.", "values": {"is_altermagnet": false, "largest_spin_moment_within_a_sphere_μB": 7.03, "best_other_order_less_best_altermagnet_meV_per_magnetic_atom": -0.5}, "structure": {"cell": {"a": 4.423, "b": 14.693, "c": 11.404}, "sites": [["Ag", "4c", 0, 0.4725, 0.25], ["Sr", "4c", 0, 0.7595, 0.25], ["Gd", "4a", 0, 0, 0], ["Te", "4c", 0, 0.0896, 0.25], ["Te", "8f", 0, 0.3566, 0.0576]], "relaxed_in": "r²SCAN+rVV10", "starting_structure": "a calculated one from the Alexandria database"}, "ground_state": {"method": "r²SCAN+rVV10", "program": "dft", "energy_above_hull_meV_per_atom": 0, "magnetic_order": "antiferromagnetic", "kind_of_order_is_decided_in_this_method": false}, "notes_on_the_results": {"notes": ["It isn't an altermagnet, since a translation takes one spin's atoms to the other's, which makes the two spins' bands the same at every k-point. Of the orders that were searched, the best altermagnet lies within 0.5 meV per Gd of it, which is too close to rank. That compares the best order of each sort on the structure and k-points of the search's rougher runs, and so leaves out what each gains by relaxing.", "The remaining notes are on the crystal's structure and ground state.", "The magnetic order is undecided, since the lowest states are too close to rank with confidence.", "The gap depends on the order: in r²SCAN+rVV10 and on the same k-points, another state, with a net moment of 7.0 μB per formula unit, has a gap that is 0.29 eV narrower.", "The ground state's band edges weren't searched for again with spin–orbit coupling, so its gap with that may be too wide."]}}